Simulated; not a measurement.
{"formula": "MnInF6", "space_group": "P-1", "property": "Bader charges", "method": {"name": "r²SCAN+U (U = 1.7 eV on Mn), with Bader's analysis of the density", "program": "our DFT code", "known_error": "In our tests on over 100 crystals, our DFT code's and VASP's mean charges of an element differed by 0.01 e in the median, and by about 0.3 e at most, in perchlorates, where our DFT code's match a calculation with all the electrons."}, "notes": ["A Bader charge is not an oxidation state: in a salt it's usually smaller, and in an alloy it also counts how the atoms share the space.", "Our own script averages the atoms' charges, and gives any maximum of the density on a bond between two like atoms of a non-metal or metalloid to those atoms.", "The remaining notes are on the crystal's structure and ground state.", "In our tests on five chlorides and bromides, the gap in r²SCAN with a U was up to 1.5 eV too narrow. We have tested no fluoride, whose gap may be several eV too narrow.", "r²SCAN+U can choose the wrong magnetic order, or give one to a crystal that really has none."], "caution": "The crystal's structure or ground state is in some doubt; see the notes after the results.", "structure": {"cell": {"a": 5.09, "b": 5.116, "c": 5.484, "alpha": 89.82, "beta": 62.59, "gamma": 61.94}, "sites": [["Mn", "1a", 0, 0, 0], ["In", "1g", 0, 0.5, 0.5], ["F", "2i", 0.124, 0.1084, 0.2374], ["F", "2i", 0.1342, 0.2331, 0.7654], ["F", "2i", 0.5004, 0.3835, 0.251]], "relaxed_in": "r²SCAN+U (U = 1.7 eV on Mn)", "starting_structure": "a calculated one from the Alexandria database"}, "values": {"mean_charges_e": {"Mn": 2.09, "In": 2.24, "F": -0.72}, "mean_basin_volumes_Å3": {"Mn": 7.5, "In": 11.2, "F": 14.8}}, "ground_state": {"method": "r²SCAN+U", "program": "our DFT code", "energy_above_hull_meV_per_atom": 20, "magnetic_order": "ferromagnetic", "kind_of_order_is_decided_in_this_method": false}, "notes_on_the_results": {"notes": ["The remaining notes are on the crystal's structure and ground state.", "The magnetic order is undecided, since the lowest states are too close to rank with confidence.", "The gap depends on the order: in r²SCAN+U and on the same k-points, another state, with opposed spins and no net moment, has a gap that is 0.25 eV wider."]}, "run_times": {"this_property": ["Our DFT code, r²SCAN+U single point with Bader charges (8 atoms, 384 k-points, spin-polarised): 25 s on 16 vCPUs (Intel Xeon)."]}}